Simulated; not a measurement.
{"reaction": "InMe(NMe2)2 → InMe(NMe2) + NMe2", "what": "Loss of NMe2 from bis(dimethylamido)(methyl)indium as a radical, in the gas", "ligands": {"Me": "methyl", "NMe2": "dimethylamido"}, "about": "Each species is calculated as one uncharged molecule in vacuum, in its lowest form found, whatever its form in a real solid, liquid or vapour. Molecules are chosen to fill series, and some have never been made.", "series": ["Loss of NMe2 from MMe(NMe2)2 as a radical, in the gas", "Loss of X from InMeX2 as a radical, in the gas", "Loss of NMe2 from In(NMe2)2Z as a radical, in the gas", "Loss of NMe2 from In(NMe2)ₙMe₃₋ₙ as a radical, in the gas"], "method": {"program": "The DFT code, in Gaussian basis sets, with all electrons and scalar relativity (X2C).", "structures": "Shapes, conformers and spins were searched with the learned potential OrbMol-v2. The lowest few of each spin were then relaxed in PBE0-D3(BJ), which also gave the harmonic vibrations. That used x2c-TZVPPall on C and H, and the energies' basis on other atoms.", "energies": "Single points on those structures, each with a search for lower electronic states, in x2c-TZVPPall (quadruple zeta from K on) with added diffuse functions, and with no counterpoise correction. Open shells are unrestricted, and so is a singlet where that lowers it. Each species has the spin that is lowest in ωB97M-V, which is the main method. ωB97M(2) is a double hybrid.", "CCSD(T)": "On restricted Hartree–Fock orbitals, in x2c-TZVPPall, plus MP2's change on going to x2c-QZVPPall with added diffuse functions. Hf to Hg instead have cc-pwCVTZ-PP and cc-pwCVQZ-PP, with core potentials. The valence is correlated, with any shells just under it, and the rest is frozen. It isn't extrapolated to a complete basis.", "thermal_terms": "An ideal gas at 1 bar, of rigid rotors with PBE0-D3(BJ)'s unscaled harmonic vibrations. The entropy of modes under about 100 cm⁻¹ is damped by Grimme's formula. Only one conformer counts, so entropies and free energies of floppy molecules are rough. All the methods share these terms, and the spin–orbit shift.", "charges_and_bond_orders": "Intrinsic charges and spin populations come from the DFT code's own form of intrinsic atomic orbitals, and bond orders are Wiberg–Mayer indices in similar orbitals.", "spin_orbit_coupling": "Its shift is that of self-consistent two-component PBE0, in a triple-zeta basis with spin–orbit core potentials on heavy atoms. A light degenerate radical has its first-order lowering instead, and a free F, Cl or Br atom has its hydride's shift plus that lowering (an atom's from the DFT code's built-in PBE atom)."}, "check_against_measurements": "This reaction counts as unchecked, as the check had too few cases like it. On 36 measured main-group bond enthalpies (nearly all to H, halogens or alkyls, and none of them to Ga or In), ωB97M-V is off by a mean of 10 kJ/mol (3.1%), and passes the marks that were set beforehand.", "check_of_the_search": "Of 139 random reactions that were searched again, with 2.5 times the effort and other random starts, 0 of 263 species and 2 of 32 saddles came out over 4 kJ/mol lower. The largest fall in a barrier was 41 kJ/mol (13%). The reaction enthalpies moved by a mean of 0.1 kJ/mol (0.04%). That leaves out 1 whose repeat hadn't ended.", "products_less_reactants": {"enthalpy_at_298_K_kJ_per_mol": {"ωB97M-V": 243.9, "PBE0-D3(BJ)": 226.5, "r²SCAN-D4": 210.6, "ωB97M(2)": 249.0, "CCSD(T)": 248.2}, "agreement": "The 5 values agree on its sign. They span 38 kJ/mol, or 16% of ωB97M-V's.", "its_parts_kJ_per_mol": {"ωB97M-V electronic energy": 256.0, "spin–orbit shift": -0.1, "PBE0-D3(BJ) zero-point energy": -13.0, "heating to 298 K": 1.0}, "PBE0-D3(BJ)_entropy_at_298_K_J_per_mol_K": 179, "ωB97M-V_Gibbs_energy_at_1_bar_kJ_per_mol": {"298 K": 191, "500 K": 153, "700 K": 115}, "D3(BJ)_dispersion's_part_of_PBE0's_value_kJ_per_mol": 11.3}, "the_broken_bond_in_PBE0-D3(BJ)": {"ligand": "NMe2", "distances_Å": {"In–N": 2.025}, "bond_order": 0.89, "relaxed_force_constant_N_per_m": 278, "ligand's_intrinsic_charge_e": -0.36, "ligand's_Bader_charge_e": -0.55, "electronic_energy_to_part_the_unrelaxed_fragments_kJ_per_mol": 243, "their_relaxation_afterwards_kJ_per_mol": {"the rest": -5, "the ligand": -1}}, "ceilings_on_the_rate": {"method": "A rough ceiling, as no path was searched: the equilibrium constant, times the rate at which the two products would rejoin if every collision of hard spheres 5 Å across did so, and at most kT/h. A barrier to rejoining, a change of spin or the need to line up makes the real rate lower, perhaps by powers of ten. It's the forward rate alone, in the high-pressure limit, so a small molecule at a reactor's pressure can be far slower, and a surface far faster. The rates aren't checked against measurements, and an error of 10 kJ/mol changes one 8-fold at 300 °C. The methods share their entropies, whose error can be tenfold too, and isn't in the spread.", "200 °C": {"log10_of_the_rate_per_s": {"ωB97M-V": -7.6, "PBE0-D3(BJ)": -5.7, "r²SCAN-D4": -3.9, "ωB97M(2)": -8.2, "CCSD(T)": -8.1}, "spread_across_methods_in_powers_of_ten": 4.2, "in_ωB97M-V": {"set_by": "the products' parting", "ΔH_kJ_per_mol": 242, "log10_of_the_prefactor_of_exp(−ΔH/RT)_per_s": 19.2}}, "300 °C": {"log10_of_the_rate_per_s": {"ωB97M-V": -2.9, "PBE0-D3(BJ)": -1.3, "r²SCAN-D4": 0.1, "ωB97M(2)": -3.4, "CCSD(T)": -3.3}, "spread_across_methods_in_powers_of_ten": 3.5, "in_ωB97M-V": {"set_by": "the products' parting", "ΔH_kJ_per_mol": 242, "log10_of_the_prefactor_of_exp(−ΔH/RT)_per_s": 19.1}}, "400 °C": {"log10_of_the_rate_per_s": {"ωB97M-V": 0.4, "PBE0-D3(BJ)": 1.8, "r²SCAN-D4": 3.0, "ωB97M(2)": 0.0, "CCSD(T)": 0.1}, "spread_across_methods_in_powers_of_ten": 3.0, "in_ωB97M-V": {"set_by": "the products' parting", "ΔH_kJ_per_mol": 240, "log10_of_the_prefactor_of_exp(−ΔH/RT)_per_s": 19.1}}}, "species": [{"species": "InMe(NMe2)2", "name": "bis(dimethylamido)(methyl)indium", "formula": "C5H15InN2", "spin": "singlet", "starts_relaxed": {"by the learned potential": 32, "by DFT, until clearly higher": 1}, "in_PBE0-D3(BJ)": {"bonds_to_the_centre": [{"ligand": "Me", "count": 1, "distances_Å": {"In–C": 2.141}, "bond_order": 0.88, "relaxed_force_constant_N_per_m": 199, "ligand's_intrinsic_charge_e": -0.29}, {"ligand": "NMe2", "count": 2, "distances_Å": {"In–N": 2.025}, "bond_order": 0.89, "relaxed_force_constant_N_per_m": 278, "ligand's_intrinsic_charge_e": -0.36}], "angles_degrees": {"C–In–N": [121, 122], "N–In–N": [118]}, "centre's_charge_e": {"intrinsic": 1.0, "Bader": 1.46}, "dipole_moment_D": 0.68, "highest_filled_level_eV": -5.48, "orbital_gap_eV": 4.92, "zero_point_energy_kJ_per_mol": 519.0, "entropy_at_298_K_J_per_mol_K": 492, "strongest_harmonic_infrared_bands_[cm⁻¹,km/mol]": [[1003, 198], [1242, 143], [2949, 514], [2955, 101], [2974, 258]], "atoms_Å": "In 0.000 0.000 0.000; C 2.099 -0.289 0.308; H 2.453 -1.125 -0.296; H 2.294 -0.515 1.356; H 2.652 0.607 0.031; C 0.152 2.490 -1.720; N -0.716 1.634 -0.959; C -2.091 2.040 -1.046; H 1.197 2.188 -1.618; H 0.080 3.538 -1.390; H -0.087 2.479 -2.795; H -2.492 1.955 -2.069; H -2.214 3.092 -0.745; H -2.725 1.443 -0.390; C -0.949 -2.394 1.593; N -1.341 -1.360 0.674; C -2.744 -1.407 0.371; H -1.461 -2.305 2.564; H -1.184 -3.396 1.202; H 0.126 -2.364 1.789; H -3.010 -0.680 -0.397; H -3.036 -2.398 -0.007; H -3.372 -1.207 1.254"}}, {"species": "InMe(NMe2)", "name": "(dimethylamido)(methyl)indium", "formula": "C3H9InN", "spin": "doublet", "⟨S²⟩_in_ωB97M-V": 0.755, "starts_relaxed": {"by the learned potential": 24, "by DFT, until clearly higher": 1}, "in_PBE0-D3(BJ)": {"bonds_to_the_centre": [{"ligand": "Me", "count": 1, "distances_Å": {"In–C": 2.202}, "bond_order": 0.89, "relaxed_force_constant_N_per_m": 142, "ligand's_intrinsic_charge_e": -0.27}, {"ligand": "NMe2", "count": 1, "distances_Å": {"In–N": 2.048}, "bond_order": 0.96, "relaxed_force_constant_N_per_m": 256, "ligand's_intrinsic_charge_e": -0.35}], "angles_degrees": {"C–In–N": [114]}, "centre's_charge_e": {"intrinsic": 0.61, "Bader": 0.87}, "centre's_intrinsic_spin_population": 0.73, "dipole_moment_D": 0.54, "highest_filled_level_eV": -5.38, "orbital_gap_eV": 2.79, "zero_point_energy_kJ_per_mol": 303.3, "entropy_at_298_K_J_per_mol_K": 391, "strongest_harmonic_infrared_bands_[cm⁻¹,km/mol]": [[993, 125], [1236, 57], [2953, 306], [2977, 117], [3089, 45]], "atoms_Å": "In 0.000 0.000 0.000; C 0.587 1.788 -1.143; H 0.101 1.737 -2.118; H 1.670 1.768 -1.265; H 0.285 2.692 -0.619; C 0.265 -3.074 -0.370; N 0.527 -1.764 -0.898; C 1.205 -1.805 -2.166; H 1.192 -3.647 -0.214; H -0.250 -3.012 0.591; H -0.366 -3.670 -1.047; H 1.392 -0.798 -2.546; H 0.618 -2.341 -2.928; H 2.178 -2.316 -2.096"}}, {"species": "NMe2", "name": "dimethylaminyl radical", "formula": "C2H6N", "smiles": "C[N]C", "spin": "doublet", "⟨S²⟩_in_ωB97M-V": 0.754}], "run_times": ["search over shapes, conformers and spins, with the learned potential OrbMol-v2, 3 runs (9 to 23 atoms): 11 to 202 s each on 4 vCPUs (AMD EPYC).", "PBE0-D3(BJ) relaxations and vibrations, in the DFT code (23 atoms): 329 s on 8 vCPUs (AMD EPYC).", "single points in four functionals, with PBE0's charges and bond orders, in the DFT code (23 atoms): 174 s on 8 vCPUs (AMD EPYC).", "PBE0-D3(BJ) relaxations and vibrations, in the DFT code, 2 runs (9 to 14 atoms): 16 to 299 s each on 4 vCPUs (AMD EPYC).", "single points in four functionals, with PBE0's charges and bond orders, in the DFT code, 2 runs (9 to 14 atoms): 31 to 184 s each on 4 vCPUs (AMD EPYC).", "PBE0 single points without and with spin–orbit coupling, in the DFT code (23 atoms): 17 s on 8 vCPUs (AMD EPYC).", "CCSD(T) in a triple-zeta basis, and MP2 in a quadruple-zeta one, in the DFT code (23 atoms): 481 s on 32 vCPUs (AMD EPYC).", "PBE0 single points without and with spin–orbit coupling, in the DFT code, 2 runs (9 to 14 atoms): 23 to 70 s each on 4 vCPUs (AMD EPYC).", "CCSD(T) in a triple-zeta basis, and MP2 in a quadruple-zeta one, in the DFT code (14 atoms): 341 s on 16 vCPUs (Intel Xeon).", "CCSD(T) in a triple-zeta basis, and MP2 in a quadruple-zeta one, in the DFT code (9 atoms): 28 s on 8 vCPUs (AMD EPYC).", "PBE0-D3(BJ) single points of the two unrelaxed fragments, in the DFT code (14 atoms): 8 s on 8 vCPUs (AMD EPYC)."]}